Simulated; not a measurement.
{"title": "On amorphous HfF₄, SiCl₃(CH₃) hands one Cl to one Hf atom, and leaves with one of the surface's halogen atoms", "sort": "barrier of a ligand exchange", "process": "A model of a step in thermal atomic layer etching. Materials and reagents are varied systematically, so this pair needn't be a known or workable etch.", "equation": "F* + SiCl₃(CH₃) → Cl* + SiFCl₂(CH₃)", "notation": "A star marks what is bound to the surface. Each gas is the one written molecule, though some would condense or form dimers, as those of Al and Ga do strongly.", "surface": "amorphous HfF₄. The reacting atom is one of the top Hf atoms, chosen for its low coordination. It starts with 6 F as neighbours, of which 2 F are terminal. Only paths that hand the ligand to that atom were searched.", "series": [{"series": "On fluorides and fluorinated surfaces, SiCl₃(CH₃) hands one Cl to a metal atom, and leaves with one of the surface's halogen atoms", "what_changes": "the surface", "here": "amorphous HfF₄"}, {"series": "On surfaces of HfF₄, SiCl₃(CH₃) hands one Cl to a metal atom, and leaves with one of the surface's halogen atoms", "what_changes": "the face or the site", "here": "amorphous HfF₄"}, {"series": "On amorphous HfF₄, a reagent hands one Cl to one Hf atom, and leaves with one of the surface's halogen atoms", "what_changes": "the reagent", "here": "SiCl₃(CH₃)"}, {"series": "On amorphous HfF₄, a compound of Si hands one Cl to one Hf atom, and leaves with one of the surface's halogen atoms", "what_changes": "the ligands that stay", "here": "SiCl₃(CH₃)"}], "method": {"slab": "The slab is the lowest of 16 melts that were quenched within about 25 ps by the learned potential PET-MAD with D3(BJ). Both its sides were relaxed in r²SCAN+rVV10 before its lowest atoms were held. For this record DFT relaxed all but the 41 held atoms of the slab's 105 (Hf₂₁F₈₄), in a periodic cell of 11.80 by 11.80 Å at 90° (1.39 nm²) that is 27.5 Å high.", "dft": "Plane-wave PAW DFT in our DFT code, with a cutoff of 570 eV (around which the plane waves fade out), the Γ point alone, Gaussian smearing of 0.02 eV and a dipole correction. Each gas is one molecule in a box, at the same cutoff. Structures were converged on r²SCAN+rVV10's own forces, to 0.03 eV/Å unless a doubt says otherwise, by our optimiser, in which a learned potential only chooses the next point. Each energy is then a single point with a search for lower electronic states, magnetic ones included. The values in HSE06-D3(BJ), rev-vdW-DF2, RPBE and ωB97M-V are such single points on r²SCAN+rVV10's structures, and not those methods' own minima or saddles. RPBE has no dispersion term, so can put a state that dispersion binds, as it does a large adsorbed molecule, far too high. VASP 6.6.1 repeated r²SCAN+rVV10's single points, with its own PAW datasets and a cutoff of 600 eV.", "search": "Paths were searched with the potential PET-MAD (PET-MAD-S 1.6, learned from r²SCAN without spin), with D3(BJ) added. From 42 choices of reacting atoms it relaxed 224 poses with the bonds half made, tried to climb from 34 of them to saddles, and drove the bonds from 20 other starts, and found 40 paths, repeats included. The choices were of these sorts: Si goes to a terminal F of the same Hf atom; Si goes to a bridging F of the same Hf atom; Si goes to a bridging F that isn't bonded to that Hf atom; Si goes to a terminal F that isn't bonded to that Hf atom. 4 of the lowest paths were then tried in DFT. The record gives one that runs downhill from the gas if there is one, and otherwise the lowest, preferring those without side reactions. Each saddle has a negative curvature in DFT, and was followed down on both sides. A lower path, or another reaction altogether, may exist. Any barrier between the gas and the path's start wasn't searched for in DFT. Where a path's products lie above its saddle, it was ranked mostly by their energy in the potential. The potential also searched for deeper bound states, from about 30 starts in which the ligand had already passed. In r²SCAN+rVV10, none had a rise to the products over 0.1 eV above the path's largest.", "zero_point_terms": "They are harmonic, from the vibrations of 15 atoms at and around the reacting bonds, with all the others held.", "warnings": "The optimiser's points go through the program's interface for dynamics, which can warn of a trajectory's energy whenever the search jumps to an unrelated structure. A real change of electronic state at a given structure shows against its single point, and is then listed as a doubt."}, "known_errors": ["This sort missed our check against the temperatures at which chlorosilanes begin to exchange Cl for F on fluoride powders, which tests only an order. Over 14 cases, the path's highest point over the free reagent in r²SCAN+rVV10 put 16 of 22 like pairs (73%) in the measured order, where the mark was 75% and chance gives 50%. No other reagent or sort of surface was tested. Si(CH₃)₄, which doesn't react, lay above SiCl₄ on 5 of the 5 fluorides that have both values, where the mark was 5 of 6. No single step's measured barrier was found.", "A search with twice the effort and another seed led DFT to a highest saddle or a product over 0.1 eV lower in 8 of 28 repeated cases (by up to 1.19 eV), and to another sort of outcome in 3. On bare oxides alone, it found a lower one in 4 of 7. A finer k-mesh changed 14 cases' energies by 0.003 eV on average (0.4% of their mean size), and by at most 0.01.", "Molecules and crystals passed our check of the changes between like cases, against measured or tabulated enthalpies, which include the vibrations that these energies lack. r²SCAN+rVV10's mean errors, with their shares of the enthalpies' mean size, were 0.17 eV (5%) for 19 sublimations of halides, 0.10 eV (9%) for 13 gaseous dimers and adducts, 0.31 eV (33%) for 9 gas reactions that each exchange two to four F for Cl (half of it from InF₃ alone) and 0.33 eV (35%) for 4 reactions that form gaseous acetylacetonates. In the first two groups its values mostly lie above the enthalpies. On r²SCAN+rVV10's structures the four shares were 4, 8, 50 and 52% in HSE06-D3(BJ); 11, 10, 39 and 46% in rev-vdW-DF2; 43, 42, 41 and 53% in RPBE; 4, 5, 35 and 24% in ωB97M-V.", "Energies are electronic ones, extrapolated to no smearing, with no zero-point, thermal or entropy terms and no spin–orbit coupling. They hold for this slab and coverage, and the slab's size wasn't varied for this case."], "doubts": ["An amorphous surface has many unlike sites, and this is one site of one small model."], "reacting_bonds": {"site_and_mechanism": "Si goes to a terminal F of the same Hf atom", "bonds_to_form": ["Cl108–Hf101", "Si106–F58"], "bonds_to_break": ["Si106–Cl108"], "bonds_free_to_break_or_stay": ["F58–Hf101"]}, "outcome": "One saddle was found on the path.", "values": [{"quantity": "barrier", "definition": "The energy of the saddle less that of the adsorbed complex. The path itself starts 0.03 eV above the latter, and no barrier between those two was calculated.", "eV": {"r²SCAN+rVV10": 0.61, "HSE06-D3(BJ)": 0.61, "rev-vdW-DF2": 0.58, "RPBE": 0.76, "ωB97M-V": 0.62, "r²SCAN+rVV10 in VASP": 0.63}, "agreement": "The slab's 4 methods with dispersion span 0.04 eV, or 7% of r²SCAN+rVV10's value.", "zero_point_term_to_add_eV": {"r²SCAN+rVV10": 0.0}}, {"quantity": "saddle's energy from the gas", "definition": "The energy of the saddle less that of the reactants apart. It's negative where the saddle lies below the gas's level.", "eV": {"r²SCAN+rVV10": -0.04, "HSE06-D3(BJ)": -0.02, "rev-vdW-DF2": 0.12, "RPBE": 1.07, "ωB97M-V": -0.01, "r²SCAN+rVV10 in VASP": -0.03}, "agreement": "The slab's 4 methods with dispersion disagree on the sign, and span 0.16 eV. RPBE, without dispersion, has the opposite sign to r²SCAN+rVV10.", "zero_point_term_to_add_eV": {"r²SCAN+rVV10": 0.03}}, {"quantity": "reverse barrier", "definition": "The energy of the saddle less that of the path's end.", "eV": {"r²SCAN+rVV10": 0.9, "HSE06-D3(BJ)": 0.85, "rev-vdW-DF2": 0.74, "RPBE": 0.68, "ωB97M-V": 0.94, "r²SCAN+rVV10 in VASP": 0.91}, "agreement": "The slab's 4 methods with dispersion span 0.20 eV, or 22% of r²SCAN+rVV10's value.", "zero_point_term_to_add_eV": {"r²SCAN+rVV10": -0.01}}, {"quantity": "largest rise", "definition": "Each method's own largest rise from one state to a later one, between the reactants and the products, among the states that it calculated. In r²SCAN+rVV10 it's from the adsorbed complex to the saddle.", "eV": {"r²SCAN+rVV10": 0.61, "HSE06-D3(BJ)": 0.61, "rev-vdW-DF2": 0.58, "RPBE": 1.07, "ωB97M-V": 0.62, "r²SCAN+rVV10 in VASP": 0.63}, "agreement": "The slab's 4 methods with dispersion span 0.04 eV, or 7% of r²SCAN+rVV10's value.", "zero_point_term_to_add_eV": {"r²SCAN+rVV10": 0.0}}, {"quantity": "adsorption energy", "definition": "The energy of the adsorbed complex less that of the reactants apart. It's negative where the gas binds, before it reacts. Only places near the reacting sites were searched.", "eV": {"r²SCAN+rVV10": -0.65, "HSE06-D3(BJ)": -0.63, "rev-vdW-DF2": -0.47, "RPBE": 0.3, "ωB97M-V": -0.63, "r²SCAN+rVV10 in VASP": -0.66}, "agreement": "The slab's 4 methods with dispersion agree on the sign, and span 0.18 eV, or 28% of r²SCAN+rVV10's value. RPBE, without dispersion, has the opposite sign to r²SCAN+rVV10.", "zero_point_term_to_add_eV": {"r²SCAN+rVV10": 0.03}}, {"quantity": "reaction energy", "definition": "The energy of the products apart less that of the reactants apart. It's negative where the step releases energy. The surface after was relaxed from this path's end, and may not be in its lowest form.", "eV": {"r²SCAN+rVV10": -0.34, "HSE06-D3(BJ)": -0.32, "rev-vdW-DF2": -0.25, "RPBE": -0.12, "ωB97M-V": -0.33, "r²SCAN+rVV10 in VASP": -0.31}, "agreement": "The slab's 4 methods with dispersion agree on the sign, and span 0.09 eV, or 26% of r²SCAN+rVV10's value. RPBE, without dispersion, has the same sign as r²SCAN+rVV10.", "zero_point_term_to_add_eV": {"r²SCAN+rVV10": 0.01}}, {"quantity": "reaction energy before anything leaves", "definition": "The energy of the path's end less that of the reactants apart.", "eV": {"r²SCAN+rVV10": -0.93, "HSE06-D3(BJ)": -0.87, "rev-vdW-DF2": -0.62, "RPBE": 0.38, "ωB97M-V": -0.95, "r²SCAN+rVV10 in VASP": -0.94}, "agreement": "The slab's 4 methods with dispersion agree on the sign, and span 0.33 eV, or 35% of r²SCAN+rVV10's value. RPBE, without dispersion, has the opposite sign to r²SCAN+rVV10.", "zero_point_term_to_add_eV": {"r²SCAN+rVV10": 0.04}}, {"quantity": "desorption energy of what leaves", "definition": "The energy of the products apart less that of the path's end. It includes the surface's relaxation afterwards, and no barrier to it was searched for.", "eV": {"r²SCAN+rVV10": 0.6, "HSE06-D3(BJ)": 0.55, "rev-vdW-DF2": 0.37, "RPBE": -0.5, "ωB97M-V": 0.62, "r²SCAN+rVV10 in VASP": 0.62}, "agreement": "The slab's 4 methods with dispersion agree on the sign, and span 0.25 eV, or 42% of r²SCAN+rVV10's value. RPBE, without dispersion, has the opposite sign to r²SCAN+rVV10.", "zero_point_term_to_add_eV": {"r²SCAN+rVV10": -0.03}}], "rate_constants": {"about": "log₁₀ of rates in s⁻¹ over one saddle at one site, by harmonic transition-state theory. Each takes its method's energies, and r²SCAN+rVV10's quantum vibrations of the atoms that the zero-point terms cover, with those under 50 cm⁻¹ raised to that. The spread is that of the methods with dispersion. It isn't the whole error, since tunnelling, other paths, anharmonic motion and the other atoms' entropy are left out. None is given where a barrier is too low for the theory, or from a molecule that the method binds by under 3kT. They haven't been checked against measurements, and aren't rates of growth or etching.", "tables": [{"of": "From the gas over the saddle. It's for a free site and an ideal gas at 1 Torr, and holds while adsorbed molecules mostly desorb again. None is given where they would mostly fill the site.", "rates": [{"celsius": 150, "log10_per_second": {"r²SCAN+rVV10": -0.9, "HSE06-D3(BJ)": -1.0, "rev-vdW-DF2": -2.7, "RPBE": -14.0, "ωB97M-V": -1.2}, "spread_in_decades": 1.8}, {"celsius": 250, "log10_per_second": {"r²SCAN+rVV10": -0.8, "HSE06-D3(BJ)": -0.9, "rev-vdW-DF2": -2.2, "RPBE": -11.4, "ωB97M-V": -1.0}, "spread_in_decades": 1.4}, {"celsius": 350, "log10_per_second": {"r²SCAN+rVV10": -0.7, "HSE06-D3(BJ)": -0.8, "rev-vdW-DF2": -1.9, "RPBE": -9.6, "ωB97M-V": -0.9}, "spread_in_decades": 1.2}]}, {"of": "From the adsorbed complex over the saddle. The molecule can desorb instead, so this doesn't rank gases by how readily they react.", "rates": [{"celsius": 150, "log10_per_second": {"r²SCAN+rVV10": 4.6, "HSE06-D3(BJ)": 4.7, "rev-vdW-DF2": 5.0, "RPBE": null, "ωB97M-V": 4.5}, "spread_in_decades": 0.5}, {"celsius": 250, "log10_per_second": {"r²SCAN+rVV10": 6.0, "HSE06-D3(BJ)": 6.1, "rev-vdW-DF2": 6.3, "RPBE": null, "ωB97M-V": 5.9}, "spread_in_decades": 0.4}, {"celsius": 350, "log10_per_second": {"r²SCAN+rVV10": 7.0, "HSE06-D3(BJ)": 7.0, "rev-vdW-DF2": 7.2, "RPBE": null, "ωB97M-V": 6.9}, "spread_in_decades": 0.3}]}, {"of": "Backwards from the path's end over the saddle. The molecule can desorb instead, so this doesn't rank gases by how readily they react.", "rates": [{"celsius": 150, "log10_per_second": {"r²SCAN+rVV10": 1.3, "HSE06-D3(BJ)": 1.9, "rev-vdW-DF2": 3.2, "RPBE": null, "ωB97M-V": 0.8}, "spread_in_decades": 2.4}, {"celsius": 250, "log10_per_second": {"r²SCAN+rVV10": 3.3, "HSE06-D3(BJ)": 3.8, "rev-vdW-DF2": 4.8, "RPBE": null, "ωB97M-V": 2.9}, "spread_in_decades": 1.9}, {"celsius": 350, "log10_per_second": {"r²SCAN+rVV10": 4.7, "HSE06-D3(BJ)": 5.1, "rev-vdW-DF2": 6.0, "RPBE": null, "ωB97M-V": 4.4}, "spread_in_decades": 1.6}]}]}, "states": {"about": "All of these are r²SCAN+rVV10's, unless a key names another method. An atom's number is its place in the cell, and a bonded neighbour is any atom within about 1.3 times the sum of the covalent radii, which at a saddle can be a mere contact. Energies count from the surface before the step, with any arriving gas far away. An imaginary wavenumber is from DFT's curvature along a direction that the optimiser's model gave, so its size is a lower limit. Stiff vibrations are the harmonic ones above 1300 cm⁻¹, of the atoms around the reacting bonds alone. A slab's gap and edges are those of the whole thin slab at its k-points, surface states and underside included, so they aren't the material's own. Where a molecule has no bound empty level, its LUMO is a state of its box. The dipole is the whole cell's, and is positive where its positive end is on top.", "in_order": [{"state": "the surface before the step", "is": "a minimum", "lengths_Å": {"F58–Hf101": 1.88}, "bonded_neighbours_Å": {"F58": "Hf101 1.88", "Hf101": "F58 1.88, F29 1.88, F81 2.06, F43 2.08, F40 2.08, F64 2.14"}, "bader_charges_e": {"F58": -0.68, "Hf101": 2.89}, "gap_eV": {"r²SCAN+rVV10": 6.51, "HSE06-D3(BJ)": 8.09}, "band_edges_from_the_vacuum_eV": {"r²SCAN+rVV10": {"highest_filled": -10.42, "lowest_empty": -3.9}, "HSE06-D3(BJ)": {"highest_filled": -11.54, "lowest_empty": -3.45}}, "dipole_e_Å": 0.31}, {"state": "the arriving gas", "is": "a molecule of SiCH₃Cl₃", "lengths_Å": {"Si106–Cl108": 2.04}, "stiff_vibrations_per_cm": [1443, 1444, 3043, 3127, 3128], "bonded_neighbours_Å": {"Si106": "C110 1.84, Cl108 2.04, Cl107 2.04, Cl109 2.04", "Cl108": "Si106 2.04"}, "bader_charges_e": {"Si106": 2.99, "Cl108": -0.78}, "homo_lumo_gap_eV": {"r²SCAN+rVV10": 7.48, "HSE06-D3(BJ)": 8.03}}, {"state": "the adsorbed complex", "is": "a minimum off the path, the lowest that was found with the gas whole, which may lie at another site", "energy_eV": -0.65, "lengths_Å": {"Si106–Cl108": 2.03, "Cl109–Hf101": 2.75, "Cl109–F40": 2.8}, "stiff_vibrations_per_cm": [1427, 1431, 3052, 3135, 3156], "bonded_neighbours_Å": {"F40": "Hf90 2.06, Hf101 2.17", "Hf101": "F29 1.88, F58 1.91, F43 2.08, F81 2.10, F64 2.13, F40 2.17, Cl109 2.75", "Si106": "C110 1.82, Cl107 2.02, Cl108 2.03, Cl109 2.13", "Cl108": "Si106 2.03", "Cl109": "Si106 2.13, Hf101 2.75"}, "bader_charges_e": {"F40": -0.76, "Hf101": 2.87, "Si106": 2.97, "Cl108": -0.76, "Cl109": -0.73, "sum over the atoms from the gas": 0.11}, "gap_eV": {"r²SCAN+rVV10": 5.39, "HSE06-D3(BJ)": 6.52}, "dipole_e_Å": 0.75, "other_bonds_since_the_reactants": "Hf101–Cl109 formed"}, {"state": "the path's start", "is": "a minimum", "energy_eV": -0.61, "lengths_Å": {"Cl108–Hf101": 2.74, "Si106–F58": 3.07, "Si106–Cl108": 2.13, "F58–Hf101": 1.9}, "other_bonds_since_the_reactants": "F31–Hf95 parted"}, {"state": "the saddle", "is": "a saddle", "energy_eV": -0.04, "lengths_Å": {"Cl108–Hf101": 2.5, "Si106–F58": 1.89, "Si106–Cl108": 2.45, "F58–Hf101": 2.07}, "angles_deg": {"Si106–Cl108–Hf101": 90, "F58–Hf101–Cl108": 69, "Cl108–Si106–F58": 73, "Hf101–F58–Si106": 125}, "imaginary_wavenumber_per_cm": 90, "stiff_vibrations_per_cm": [1439, 1441, 3050, 3122, 3163], "bonded_neighbours_Å": {"F58": "Si106 1.89, Hf101 2.07", "Hf101": "F29 1.87, F43 2.06, F58 2.07, F81 2.11, F40 2.13, F64 2.14, Cl108 2.50", "Si106": "C110 1.84, F58 1.89, Cl107 2.04, Cl109 2.07, Cl108 2.45", "Cl108": "Si106 2.45, Hf101 2.50"}, "bader_charges_e": {"F58": -0.82, "Hf101": 2.86, "Si106": 2.97, "Cl108": -0.65}, "gap_eV": {"r²SCAN+rVV10": 4.39, "HSE06-D3(BJ)": 5.52}, "dipole_e_Å": 0.36, "other_bonds_since_the_reactants": "F31–Hf95 parted"}, {"state": "the path's end", "is": "a minimum", "energy_eV": -0.93, "lengths_Å": {"Cl108–Hf101": 2.38, "Si106–F58": 1.66, "Si106–Cl108": 4.01, "F58–Hf101": 2.25}, "stiff_vibrations_per_cm": [1441, 1445, 3039, 3120, 3134], "bonded_neighbours_Å": {"F58": "Si106 1.66, Hf101 2.25", "Hf101": "F29 1.88, F43 2.07, F81 2.10, F64 2.10, F40 2.20, F58 2.25, Cl108 2.38", "Si106": "F58 1.66, C110 1.82, Cl109 2.01, Cl107 2.02", "Cl108": "Hf101 2.38"}, "bader_charges_e": {"F58": -0.87, "Hf101": 2.84, "Si106": 3.08, "Cl108": -0.63}, "gap_eV": {"r²SCAN+rVV10": 5.02, "HSE06-D3(BJ)": 6.16}, "dipole_e_Å": 0.86}, {"state": "the surface after the step", "is": "a minimum", "lengths_Å": {"Cl108–Hf101": 2.32}, "bonded_neighbours_Å": {"Hf101": "F29 1.88, F81 2.06, F43 2.07, F40 2.08, F64 2.13, Cl108 2.32", "Cl108": "Hf101 2.32"}, "bader_charges_e": {"Hf101": 2.8, "Cl108": -0.6}, "gap_eV": {"r²SCAN+rVV10": 5.26, "HSE06-D3(BJ)": 6.4}, "band_edges_from_the_vacuum_eV": {"r²SCAN+rVV10": {"highest_filled": -9.15, "lowest_empty": -3.89}, "HSE06-D3(BJ)": {"highest_filled": -9.83, "lowest_empty": -3.43}}, "dipole_e_Å": 0.33}, {"state": "the leaving gas", "is": "a molecule of SiCH₃Cl₂F", "lengths_Å": {"Si106–F58": 1.58}, "stiff_vibrations_per_cm": [1443, 1446, 3039, 3123, 3130], "bonded_neighbours_Å": {"F58": "Si106 1.58", "Si106": "F58 1.58, C110 1.83, Cl109 2.03, Cl107 2.03"}, "bader_charges_e": {"F58": -0.87, "Si106": 3.1}, "homo_lumo_gap_eV": {"r²SCAN+rVV10": 7.93, "HSE06-D3(BJ)": 8.3}}]}, "structures": {"about": "Positions in Å of the reacting groups and the atoms that hold them, with the vacuum along +z. The minima and saddles are r²SCAN+rVV10's. The slab is periodic in its plane, so two bonded atoms may be printed a cell apart.", "the path's start": "F29 11.50 6.33 16.35; F40 10.27 8.64 15.69; F43 10.85 7.35 13.71; F58 8.47 7.01 16.54; F64 8.38 6.80 13.86; F81 10.46 4.91 14.14; Hf101 9.90 6.56 15.38; Si106 8.32 4.58 18.42; Cl107 9.52 5.95 19.32; Cl108 9.22 4.17 16.53; Cl109 8.50 2.83 19.42; C110 6.59 5.12 18.19; H111 6.14 5.29 19.17; H112 6.55 6.03 17.60; H113 6.03 4.33 17.68", "the saddle": "F29 11.46 6.27 16.32; F40 10.19 8.59 15.63; F43 10.82 7.27 13.67; F58 8.54 7.12 16.80; F64 8.32 6.87 13.92; F81 10.51 4.88 14.15; Hf101 9.88 6.51 15.34; Si106 7.76 5.97 18.08; Cl107 9.43 5.96 19.26; Cl108 8.60 4.56 16.27; Cl109 6.64 4.32 18.63; C110 6.55 7.31 18.46; H111 6.15 7.10 19.45; H112 7.00 8.29 18.41; H113 5.71 7.26 17.76", "the path's end": "F29 11.20 6.27 16.55; F40 10.17 8.57 15.58; F43 10.96 7.19 13.75; F58 8.46 7.35 16.83; F64 8.48 7.11 13.82; F81 10.64 4.86 14.18; Hf101 9.81 6.43 15.30; Si106 8.24 7.73 18.43; Cl107 9.48 6.46 19.40; Cl108 8.37 4.63 15.89; Cl109 6.33 7.28 18.83; C110 8.72 9.48 18.63; H111 8.63 9.77 19.68; H112 9.75 9.62 18.32; H113 8.06 10.11 18.03"}, "run_times": ["search for a molecule's low forms with the learned potential OrbMol-v2, 2 runs (8 atoms): 15 to 17 s each on 8 vCPUs (AMD EPYC, Intel Xeon).", "search for the step's paths with the learned potential PET-MAD and D3(BJ) (113 atoms): 4,197 s on 16 vCPUs (Intel Xeon).", "r²SCAN+rVV10 relaxation in our DFT code, with the learned potential PET-MAD choosing the steps, 12 runs (105 to 113 atoms): 44 to 173 s each on 16 vCPUs (AMD EPYC, Intel Xeon, Intel Xeon 6975P-C).", "r²SCAN+rVV10 single point in our DFT code, with a search for lower electronic states, 15 runs (105 to 113 atoms): 84 to 330 s each on 16 vCPUs (AMD EPYC, Intel Xeon, Intel Xeon 6975P-C).", "r²SCAN+rVV10 relaxation of a molecule in our DFT code, with the learned potential PET-MAD choosing the steps, 3 runs (8 atoms): 45 to 88 s each on 8 vCPUs (AMD EPYC, Intel Xeon).", "r²SCAN+rVV10 single point of a molecule in our DFT code, with a search for lower electronic states, 5 runs (8 atoms): 56 to 108 s each on 8 vCPUs (AMD EPYC, Intel Xeon).", "r²SCAN+rVV10 search for saddles and their ends in our DFT code, with the learned potential PET-MAD choosing the steps (113 atoms): 2,091 s on 16 vCPUs (Intel Xeon).", "rev-vdW-DF2 single point of a molecule in our DFT code, with a search for lower electronic states, 4 runs (8 atoms): 39 to 59 s each on 8 vCPUs (AMD EPYC, Intel Xeon).", "RPBE single point of a molecule in our DFT code, with a search for lower electronic states, 4 runs (8 atoms): 21 to 33 s each on 8 vCPUs (AMD EPYC, Intel Xeon).", "HSE06-D3(BJ) single point of a molecule in our DFT code, with a search for lower electronic states, 4 runs (8 atoms): 44 to 61 s each on 8 vCPUs (AMD EPYC, Intel Xeon).", "ωB97M-V single point of a molecule in our DFT code, with a search for lower electronic states, 2 runs (8 atoms): 223 to 229 s each on 8 vCPUs (AMD EPYC).", "rev-vdW-DF2 single point in our DFT code, with a search for lower electronic states, 3 runs (105 atoms): 50 to 75 s each on 16 vCPUs (AMD EPYC).", "RPBE single point in our DFT code, with a search for lower electronic states, 3 runs (105 atoms): 32 to 46 s each on 16 vCPUs (AMD EPYC).", "HSE06-D3(BJ) single point in our DFT code, with a search for lower electronic states, 3 runs (105 atoms): 19 to 21 s each on one H200.", "ωB97M-V single point in our DFT code, with a search for lower electronic states, 3 runs (105 atoms): 39 to 47 s each on one H200.", "rev-vdW-DF2 single points on 4 structures in our DFT code, with a search for lower electronic states (113 atoms): 367 s on 16 vCPUs (Intel Xeon).", "RPBE single points on 4 structures in our DFT code, with a search for lower electronic states (113 atoms): 434 s on 16 vCPUs (Intel Xeon).", "HSE06-D3(BJ) single points on 4 structures in our DFT code, with a search for lower electronic states (113 atoms): 78 s on one H100.", "ωB97M-V single points on 4 structures in our DFT code, with a search for lower electronic states (113 atoms): 212 s on one H100.", "r²SCAN+rVV10 force constants by finite differences in our DFT code, 5 runs (105 to 113 atoms): 452 to 2,284 s each on 16 vCPUs (AMD EPYC, Intel Xeon).", "r²SCAN+rVV10 force constants by finite differences in our DFT code, 2 runs (8 atoms): 338 to 445 s each on 8 vCPUs (AMD EPYC, Intel Xeon).", "search for bound states with the learned potential PET-MAD and D3(BJ) (113 atoms): 265 s on 16 vCPUs (Intel Xeon).", "search for low forms with the learned potential PET-MAD and D3(BJ) (105 atoms): 1,196 s on 16 vCPUs (AMD EPYC).", "r²SCAN+rVV10 relaxation of a molecule in our DFT code, with the learned potential OrbMol-v2 choosing the steps, 2 runs (8 atoms): 35 to 36 s each on 16 vCPUs (AMD EPYC).", "a run of our DFT code that needed more memory, 2 runs (8 atoms): 96 to 100 s each on 8 vCPUs (AMD EPYC).", "ωB97M-V single point of a molecule in our DFT code, with a search for lower electronic states, 2 runs (8 atoms): 15 to 22 s each on one H200."]}